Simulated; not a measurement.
{"formula": "Pt", "space_group": "Fm-3m", "property": "Bader charges", "method": {"name": "r²SCAN, with Bader's analysis of the density", "program": "our DFT code", "known_error": "In our tests on over 100 crystals, our DFT code's and VASP's mean charges of an element differed by 0.01 e in the median, and by about 0.3 e at most, in perchlorates, where our DFT code's match a calculation with all the electrons."}, "notes": ["A Bader charge is not an oxidation state: in a salt it's usually smaller, and in an alloy it also counts how the atoms share the space.", "Our own script averages the atoms' charges, and gives any maximum of the density on a bond between two like atoms of a non-metal or metalloid to those atoms.", "Electrons between the atoms, as in an electride, count as an atom's unless the density has a maximum there.", "The values leave out spin–orbit coupling."], "caution": "The crystal's structure or ground state is in some doubt; see the notes after the results.", "structure": {"cell": {"a": 3.94}, "sites": [["Pt", "4a", 0, 0, 0]], "relaxed_in": "r²SCAN", "starting_structure": "a measured one from the Crystallography Open Database"}, "values": {"mean_charges_e": {"Pt": 0.0}, "mean_basin_volumes_Å3": {"Pt": 15.3}}, "ground_state": {"method": "r²SCAN", "program": "our DFT code", "energy_above_hull_meV_per_atom": 0, "magnetic_order": "none"}, "notes_on_the_results": {"notes": ["The remaining notes are on the crystal's structure and ground state.", "Learned potentials relaxed some other structures of this formula and put them higher, and DFT didn't calculate them, so one may still be lower."]}, "run_times": {"this_property": ["Our DFT code, r²SCAN single point with Bader charges (1 atom, 24×24×24 k-mesh): 2 s on 4 vCPUs (AMD EPYC)."]}}